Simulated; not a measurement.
{"formula": "LiTlRuCl6", "space_group": "P312", "property": "relaxed structure and formation energy", "method": {"name": "r²SCAN+rVV10", "program": "our DFT code"}, "notes": ["A learned potential took the relaxation's first steps, and DFT finished it. No distortion of lower symmetry was looked for, except any that an order of spins or orbitals brings, so the crystal may be unstable against one.", "The values with spin–orbit coupling rest on a further run, with no atom moved and the spins started along c. All the others leave it out. In our tests on six compounds, our DFT code and VASP differed by 0.01 eV per atom on average in the coupling's effect on the formation energy.", "The hull is built from a list of measured and predicted phases of these elements, in the same method. Most of those were relaxed by a learned potential and then loosely by DFT, which in a few left the potential's cell as it was.", "In our tests the cohesive energies of 22 transition metals missed by 0.4 eV per atom on average, and a compound carries its elements' errors in proportion.", "Without spin–orbit coupling, which lowers free atoms of Tl, Pb, Bi and Po, the cohesive energy is too high.", "The formation energy is relative to bcc Li, hcp Tl, hcp Ru and Cl₂ molecules.", "Our list of phases has no other structure of this formula, so none was compared.", "Its gap is called direct or indirect in the zone of the magnetic cell, which is twice as large as the crystal's primitive cell and folds its bands.", "Without a U, the gap in r²SCAN+rVV10 of a compound with moments on an open d shell can be several times too narrow.", "The magnetic orders were compared without spin–orbit coupling, which is strong on Ru, and can change which is lowest.", "r²SCAN+rVV10 can choose the wrong magnetic order, or give one to a crystal that really has none."], "structure": {"cell": {"a": 6.333, "c": 6.661}, "sites": [["Li", "1a", 0, 0, 0], ["Tl", "1d", "1/3", "2/3", 0.5], ["Ru", "1e", "2/3", "1/3", 0], ["Cl", "6l", 0.3533, 0.0489, 0.7955]], "relaxed_in": "r²SCAN+rVV10", "before_relaxation": {"source": "a calculated one from the Alexandria database", "space_group": "P312", "cell": {"a": 6.462, "c": 6.936}, "sites": [["Li", "1a", 0, 0, 0], ["Tl", "1d", "1/3", "2/3", 0.5], ["Ru", "1e", "2/3", "1/3", 0], ["Cl", "6l", 0.3582, 0.0486, 0.8041]]}}, "values": {"formation_energy_eV_per_atom": -1.171, "energy_above_hull_meV_per_atom": 58, "cohesive_energy_eV_per_atom": 3.23, "band_gap_eV": 0.47, "gap_is_direct": false, "least_direct_gap_eV": 0.49, "density_g_per_cm3": 3.77, "volume_Å3_per_atom": 25.7, "magnetic_order": "antiferromagnetic", "kind_of_order_is_decided_in_this_method": true, "net_moment_μB_per_formula_unit": 0.0, "formation_energy_with_spin_orbit_eV_per_atom": -1.152, "band_gap_with_spin_orbit_eV": 0.38, "dimensions_of_bonding": 3, "is_polar": false, "nearest_neighbours_Å": {"Ru–Cl": 2.34, "Li–Cl": 2.5, "Tl–Cl": 3.07}, "neighbours": {"Li": "6 Cl at 2.50 Å [LiCl₆ octahedron, angles 79 to 96°]", "Tl": "6 Cl at 3.07 Å [TlCl₆ octahedron, angles 83 to 99°]", "Ru": "6 Cl at 2.34 Å [RuCl₆ octahedron, angles 85 to 96°]", "Cl": "1 Ru at 2.34 Å, 1 Li at 2.50 Å and 1 Tl at 3.07 Å"}, "shortest_distances_of_other_pairs_Å": {"Li–Ru": 3.66}, "lowest_mixture_of_other_formulas": [{"formula": "Li2RuCl6", "space_group": "P-31c", "share_of_atoms": 0.5, "formation_energy_eV_per_atom": -1.391, "structure_is_by_analogy": true}, {"formula": "Tl2RuCl6", "space_group": "Fm-3m", "share_of_atoms": 0.5, "formation_energy_eV_per_atom": -1.068, "structure_is_from": "Alexandria"}], "energy_above_that_mixture_meV_per_atom": 58}, "notes_on_the_results": {"notes": ["Through its 6 Cl, Li shares edges with 3 Ru, and corners with 6 Tl. Through its 6 Cl, Tl shares corners with 6 Li and 6 Ru. Through its 6 Cl, Ru shares edges with 3 Li, and corners with 6 Tl.", "Spin–orbit coupling changes the gap by at most a third, and on average narrows the direct gaps by under a third of the least one, so the bands are taken not to be inverted by it."], "on_the_method": {"known_error": "On compounds with a large volume per atom in our tests, it missed measured formation enthalpies by 0.06 eV per atom and volumes by 1.7% on average. Its competing phases and elements may have used any of our builds. Put on one zero, their energies agreed within 0.13 meV per atom in nine of ten, but about one magnetic run in fifty ended in another state."}}, "run_times": {"relaxation_and_ground_state": ["The learned potential PET-MAD, first guess at the structure, which DFT may not use (9 atoms): 17 s on 4 vCPUs (AMD EPYC).", "Our DFT code, r²SCAN+rVV10 single point, 5 runs: from 8 s (9 atoms, 4×4×4 k-mesh, light settings) to 30 s (9 atoms, 192 k-points, spin-polarised) on 4 vCPUs (Intel Xeon), summing to 99 s.", "Our DFT code, r²SCAN+rVV10 single point, 2 runs (18 atoms, 32 k-points, spin-polarised, light settings): 6 to 15 s each on 16 vCPUs.", "Our DFT code, r²SCAN+rVV10 relaxation, 3 runs (spin-polarised): from 13 s (9 atoms, 192 k-points, 2 steps) to 29 s (18 atoms, 96 k-points, 5 steps) on 16 vCPUs (Intel Xeon), summing to 62 s.", "Our DFT code, r²SCAN+rVV10 single point with band energies, 3 runs (18 atoms, spin-polarised): from 6 s (32 k-points, bands at 10 k-points) to 49 s (96 k-points, bands at 55 k-points) on 16 vCPUs, summing to 65 s.", "Our DFT code, r²SCAN+rVV10+SOC single point with band energies, 2 runs (18 atoms, 32 k-points): 33 s (bands at 10 k-points) and 36 s (with a search for the band edges over many further k-points) on 16 vCPUs (Intel Xeon).", "Together these used 66 vCPU-minutes."]}}